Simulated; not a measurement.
{"formula": "Li4MnSiO6", "space_group": "C2", "property": "refractive index and optical absorption", "method": {"name": "r²SCAN+U by independent particles, moved to HSE06's gap, without excitons, local fields, phonons or spin–orbit coupling", "program": "dft", "known_error": "We have no test on magnets, and in our tests on 54 other crystals with direct gaps over 1.2 eV, it missed the refractive index measured below the gap by 3% on average."}, "notes": ["In a magnet one shift for all transitions is crude, and those within an ion's own shell, which colour many such crystals, are missing.", "The onsets share the error of HSE06's gap. In our tests on 44 magnetic insulators of 3d metals, HSE06 missed the measured gap, mostly an edge of absorption, by 0.7 eV on average, and was usually too wide.", "The remaining notes are on the crystal's structure and ground state.", "In our tests on oxides, the gap in r²SCAN with a U missed measured ones by 0.5 eV on average, and was about as often too wide as too narrow.", "r²SCAN+U can choose the wrong magnetic order, or give one to a crystal that really has none."], "caution": "The crystal's structure or ground state is in some doubt; see the notes after the results.", "structure": {"cell": {"a": 4.833, "b": 8.36, "c": 4.962, "beta": 109.33}, "sites": [["Li", "2a", 0, 0, 0], ["Li", "2a", 0, 0.3208, 0], ["Li", "2a", 0, 0.6613, 0], ["Li", "2b", 0, 0.1603, 0.5], ["Mn", "2b", 0, 0.4931, 0.5], ["Si", "2b", 0, 0.8276, 0.5], ["O", "4c", 0.2109, 0.6684, 0.7199], ["O", "4c", 0.233, 0.8377, 0.2844], ["O", "4c", 0.2432, 0.9749, 0.7183]], "relaxed_in": "r²SCAN+U (U = 1.7 eV on Mn)", "starting_structure": "a calculated one from the Open Quantum Materials Database"}, "values": {"refractive_index_at_long_wavelengths": 1.98, "electronic_permittivity": 3.91, "refractive_index_at_589_nm": 2.04, "refractive_index_at_589_nm_by_polarisation": {"perpendicular to the ab plane": 1.93, "along b": 2.09, "along a": 2.1}, "birefringence_at_long_wavelengths": 0.145, "birefringence_at_589_nm": 0.169, "abbe_number": 22, "onset_of_direct_absorption_at_1_per_μm_eV": 4.42, "onset_above_band_gap_eV": 0.05, "onset_of_direct_absorption_at_10_per_μm_eV": 4.5, "direct_absorption_at_589_nm_per_μm": 0, "efficiency_of_an_ideal_solar_cell_0.5_μm_thick_by_direct_absorption_percent": 0.0}, "ground_state": {"method": "r²SCAN+U", "program": "dft", "energy_above_hull_meV_per_atom": 35, "magnetic_order": "antiferromagnetic", "kind_of_order_is_decided_in_this_method": false}, "notes_on_the_results": {"notes": ["Every transition is moved up by 1.26 eV, which makes the least direct gap 4.42 eV, as in HSE06. The band gap in HSE06 is 4.38 eV, and without phonons nothing is absorbed between the two.", "The transition across r²SCAN+U's least direct gap is weak: its Kane energy 2|p|²/m is 0.10 eV, as a mean over polarisations. No transition at that point up to 3.0 eV higher has a mean Kane energy of 1 eV. But absorption is strong just above that gap, so the transition across the least direct gap doesn't describe the edge.", "The polarisations' onsets lie close together: their spread, from where one reaches 1 per μm to where all do, is 0.02 eV.", "Up to 11 eV, the mean ε₂, smoothed by 0.1 eV, has 5 peaks, of which the lowest in energy and the most prominent are 4.4 at 4.8 eV, 4.7 at 5.4 eV, 5.6 at 6.8 eV and 1.6 at 8.8 eV.", "The remaining notes are on the crystal's structure and ground state.", "The magnetic order is undecided, since the lowest states are too close to rank with confidence.", "The gap depends on the order: in r²SCAN+U and on the same k-points, another state, with a net moment of 3.0 μB per formula unit, has a gap that is 0.23 eV narrower."]}, "run_times": {"this_property": ["HSE06 single point with band energies (24 atoms, 30 k-points, bands at 8 k-points, spin-polarised): 73 s on 16 vCPUs (Intel Xeon).", "r²SCAN+U single point with independent-particle optics (24 atoms, 256 k-points, 129 bands, k·p interpolation between the k-points, spin-polarised): 2.2 min on 16 vCPUs (Intel Xeon).", "r²SCAN+U single point with independent-particle optics (24 atoms, 256 k-points, 1 k-point for the optics, 43 empty bands, spin-polarised): 99 s on 16 vCPUs (Intel Xeon).", "Together these used 81 vCPU-minutes."]}}